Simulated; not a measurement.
{"formula": "K2PtO3", "space_group": "P6_3/mcm", "property": "relaxed structure and formation energy", "method": {"name": "r²SCAN", "program": "our DFT code", "known_error": "On oxides and halides in our tests, it missed measured formation enthalpies by 0.07 eV per atom and volumes by 1% on average. Its competing phases and elements may have used any of our builds. Put on one zero, their energies agreed within 0.13 meV per atom in nine of ten, but about one magnetic run in fifty ended in another state."}, "notes": ["A learned potential took the relaxation's first steps, and DFT finished it. No distortion of lower symmetry was looked for, except any that an order of spins or orbitals brings, so the crystal may be unstable against one.", "The values with spin–orbit coupling rest on a further run, with no atom moved. All the others leave it out. In our tests on six compounds, our DFT code and VASP differed by 0.01 eV per atom on average in the coupling's effect on the formation energy.", "The hull is built from a list of measured and predicted phases of these elements, in the same method. Most of those were relaxed by a learned potential and then loosely by DFT, which in a few left the potential's cell as it was.", "In our tests the cohesive energies of 22 transition metals missed by 0.4 eV per atom on average, and a compound carries its elements' errors in proportion.", "The formation energy is relative to bcc K, fcc Pt and O₂ molecules.", "In our tests on compounds of Rh, Ir, Pd, Pt or Au with oxygen or a halogen, the gap in r²SCAN was typically 30 to 50% narrower than HSE06's, which may itself be too wide.", "With spin–orbit coupling a gap in r²SCAN is usually too narrow, so it needn't be nearer the real one than the gap without."], "values": {"formation_energy_eV_per_atom": -1.233, "energy_above_hull_meV_per_atom": 0, "cohesive_energy_eV_per_atom": 3.88, "band_gap_eV": 2.34, "gap_is_direct": false, "least_direct_gap_eV": 2.37, "density_g_per_cm3": 6.03, "volume_Å3_per_atom": 14.74, "magnetic_order": "none", "formation_energy_with_spin_orbit_eV_per_atom": -1.246, "band_gap_with_spin_orbit_eV": 2.14, "least_direct_gap_with_spin_orbit_eV": 2.15, "dimensions_of_bonding": 3, "is_polar": false, "nearest_neighbours_Å": {"Pt–O": 2.06, "K–O": 2.7}, "neighbours": {"K": "6 O at 2.70 Å [KO₆ octahedron, angles 74 to 101°]", "Pt": "6 O at 2.06 Å [PtO₆ octahedron, angles 76 to 104°]", "O": "2 Pt at 2.06 Å (89° apart) and 4 K at 2.70 Å"}, "shortest_distances_of_other_pairs_Å": {"K–K": 2.9, "Pt–Pt": 2.9, "K–Pt": 3.43}, "lowest_mixture_of_other_formulas": [{"formula": "K3PtO4", "space_group": "I4/mmm", "share_of_atoms": 0.444, "formation_energy_eV_per_atom": -1.234, "structure_is_from": "Alexandria"}, {"formula": "K3Pt2O6", "space_group": "R-3", "share_of_atoms": 0.306, "formation_energy_eV_per_atom": -1.151, "structure_is_by_analogy": true}, {"formula": "K3Pt2O4", "space_group": "Cmcm", "share_of_atoms": 0.25, "formation_energy_eV_per_atom": -1.209, "structure_is_from": "the Materials Project"}], "energy_above_that_mixture_meV_per_atom": -31}, "structure": {"cell": {"a": 5.937, "c": 5.794}, "sites": [["K", "4d", "1/3", "2/3", 0], ["Pt", "2b", 0, 0, 0], ["O", "6g", 0.2462, 0, 0.25]], "relaxed_in": "r²SCAN", "before_relaxation": {"source": "a guess, made by putting other elements into another crystal's structure, and relaxing or resizing it with learned potentials", "space_group": "P6_3/mcm", "cell": {"a": 5.998, "c": 5.75}, "sites": [["K", "4d", "1/3", "2/3", 0], ["Pt", "2b", 0, 0, 0], ["O", "6g", 0.2461, 0, 0.25]]}}, "notes_on_the_results": {"notes": ["Through its 6 O, Pt shares faces with 2 Pt. That count leaves out K.", "Learned potentials relaxed some other structures of this formula and put them higher, and DFT didn't calculate them. The nearest are in space groups Fddd and C2/c, and are estimated to lie about 85 and 100 meV per atom higher.", "The relaxed crystal is itself among the listed phases, one built by analogy with a form of K₂PdO₃.", "No moments survive from a start with parallel spins.", "The band gap is indirect, from M to a point near k = (0.5, 0, 0.48). The least direct gap lies at M. Here k is in the reciprocal axes of the conventional cell."]}, "run_times": {"relaxation_and_ground_state": ["The learned potential PET-MAD, first guess at the structure, which DFT may not use (12 atoms): 10 s on 4 vCPUs (Intel Xeon).", "Our DFT code, r²SCAN single point, 3 runs (12 atoms): from 8 s (4×4×4 k-mesh) to 13 s (4×4×4 k-mesh, spin-polarised) on 4 vCPUs (Intel Xeon), summing to 33 s.", "Our DFT code, r²SCAN relaxation (12 atoms, 4×4×4 k-mesh, 6 steps): 10 s on 4 vCPUs (Intel Xeon).", "Our DFT code, r²SCAN single point with band energies, 5 runs (12 atoms, 4×4×4 k-mesh): from 9 s (bands at 42 k-points) to 11 s (bands at 21 k-points) on 4 vCPUs (Intel Xeon), summing to 51 s.", "Our DFT code, r²SCAN+SOC single point with band energies, 2 runs (12 atoms, 4×4×4 k-mesh): 7 s (bands at 10 k-points) and 12 s (with a search for the band edges over many further k-points) on 16 vCPUs (Intel Xeon).", "Together these used 12 vCPU-minutes."]}}